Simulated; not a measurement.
{"series": "MoO(acac)* → MoO* + acac* (acac is acetylacetonate, C5H7O2), on the clean faces of conductors", "what_changes": "the face", "about": "These values are gathered from the members' own records, and the series may have further members that aren't given here. A pair of members is compared in the methods that have both. The methods disagree on it if two put it in opposite orders, each by more than any stated margin, and it's otherwise too close to tell if one is within that margin. Signs are counted likewise. A percentage is null where the mean size is within the margin. Agreement between methods doesn't show that they're right.", "quantities": [{"quantity": "the reaction's energy, in eV", "methods_and_checks": ["Plane-wave PAW DFT. rev-vdW-DF2 made the structures and vibrations, from starts that learned potentials proposed, and r²SCAN+rVV10, optB88-vdW and RPBE are single points on those structures. optB88-vdW is close kin to rev-vdW-DF2, so their agreement shows little, and RPBE has no dispersion, so it binds large fragments too weakly. A star marks what is adsorbed. Each fragment is alone in its cell on a clean face, where a film that grows is crowded and rough. Energies are electronic, with no zero-point energy unless they say so. Against 9 binding energies of H, O and small molecules on Ru, Rh and Ir, derived from measurements, the mean absolute error was 0.33 eV (29% of the mean size) in rev-vdW-DF2, 0.49 (43%) in r²SCAN+rVV10, 0.33 (29%) in optB88-vdW and 0.29 (25%) in RPBE. In rev-vdW-DF2, all of them were too strong. RPBE's error is mostly that of NH₃ and two alkanes, which it binds too weakly or not at all. In rev-vdW-DF2, 7 differences between them of over 0.2 eV (0.61 on average) were 25% off, and 100% had the right sign. So rev-vdW-DF2 missed our pass mark (0.2 eV and 25%, with differences under 50% off and 85% right in sign). Trends between faces are barely tested. No measured case had a halogen, a precursor or a large ligand, or was on Mo or a compound. In all 26 whole reactions that were checked against tabulated enthalpies (of metal halides, carbonyls and RuO₄), all four methods put the way from the gaseous precursor to the film too far uphill, by a mean 1.6 to 1.9 eV a molecule (47% to 57% of the mean size). Their spread doesn't show this error, and how it's shared among the steps is unknown."], "members": [{"member": "Mo(110)", "rev-vdW-DF2": 0.57, "r²SCAN+rVV10": 0.58, "optB88-vdW": 0.51, "RPBE": 0.62}, {"member": "Mo(111)", "rev-vdW-DF2": -0.01, "r²SCAN+rVV10": 0.03, "optB88-vdW": -0.01, "RPBE": -0.22}, {"member": "Mo(321)", "rev-vdW-DF2": 0.17, "r²SCAN+rVV10": 0.23, "optB88-vdW": 0.18, "RPBE": -0.06}], "agreement": {"margin": 0.05, "all methods but RPBE": {"on_each_member's_sign": {"agree": 2, "disagree": 0, "too_close_to_tell": 1}, "on_each_pair's_order": {"agree": 3, "disagree": 0}}, "all methods": {"on_each_member's_sign": {"agree": 1, "disagree": 1, "too_close_to_tell": 1}, "on_each_pair's_order": {"agree": 3, "disagree": 0}}, "r²SCAN+rVV10 against rev-vdW-DF2": {"on_each_member's_sign": {"agree": 2, "disagree": 0, "too_close_to_tell": 1}, "on_each_pair's_order": {"agree": 3, "disagree": 0}, "mean_difference": 0.0367, "mean_absolute_difference_as_percent_of_the_mean_size": 14.7, "mean_absolute_difference_in_changes_between_members_as_percent_of_their_mean_size": 8.6}, "optB88-vdW against rev-vdW-DF2": {"on_each_member's_sign": {"agree": 2, "disagree": 0, "too_close_to_tell": 1}, "on_each_pair's_order": {"agree": 3, "disagree": 0}, "mean_difference": -0.0167, "mean_absolute_difference_as_percent_of_the_mean_size": 9.3, "mean_absolute_difference_in_changes_between_members_as_percent_of_their_mean_size": 12.1}, "RPBE against rev-vdW-DF2": {"on_each_member's_sign": {"agree": 1, "disagree": 1, "too_close_to_tell": 1}, "on_each_pair's_order": {"agree": 3, "disagree": 0}, "mean_difference": -0.13, "mean_absolute_difference_as_percent_of_the_mean_size": 65.3, "mean_absolute_difference_in_changes_between_members_as_percent_of_their_mean_size": 48.3}}}, {"quantity": "the barrier, as the rise from the reactants to the highest of them, the top and the products, in eV", "methods_and_checks": ["Plane-wave PAW DFT. rev-vdW-DF2 made the structures and vibrations, from starts that learned potentials proposed, and r²SCAN+rVV10, optB88-vdW and RPBE are single points on those structures. optB88-vdW is close kin to rev-vdW-DF2, so their agreement shows little, and RPBE has no dispersion, so it binds large fragments too weakly. A star marks what is adsorbed. Each fragment is alone in its cell on a clean face, where a film that grows is crowded and rough. Energies are electronic, with no zero-point energy unless they say so. Against 15 barriers of small molecules on Ru, Rh, Ir and NiAl, derived from measurements (three are those of functionals that match molecular beams, one of them RPBE), the mean absolute error was 0.41 eV (46% of the mean size) in rev-vdW-DF2, 0.50 (55%) in r²SCAN+rVV10, 0.35 (39%) in optB88-vdW and 0.16 (18%) in RPBE. On average rev-vdW-DF2 put the 7 from the gas 0.56 eV (77%) too low, the 5 splittings on the surface 0.29 eV (31%) too low and the 3 recombinations 0.28 eV (22%) too high. In rev-vdW-DF2, 29 differences between them of over 0.2 eV (0.87 on average) were 58% off, and 86% had the right sign. So rev-vdW-DF2 missed our pass mark (0.2 eV and 25%, with differences under 50% off and 85% right in sign). RPBE met it. Trends between faces are barely tested. No measured case had a halogen, a precursor or a large ligand, or was on Mo or a silicide. In all 26 whole reactions that were checked against tabulated enthalpies (of metal halides, carbonyls and RuO₄), all four methods put the way from the gaseous precursor to the film too far uphill, by a mean 1.6 to 1.9 eV a molecule (47% to 57% of the mean size). Their spread doesn't show this error, and how it's shared among the steps is unknown."], "members": [{"member": "Mo(110)", "rev-vdW-DF2": 0.98, "r²SCAN+rVV10": 1.04, "optB88-vdW": 0.91, "RPBE": 1.09}, {"member": "Mo(111)", "note": "On the lowest proposed path DFT couldn't converge this step's saddle, so the barrier is only an estimate, which may be too high or too low.", "rev-vdW-DF2": 1.09, "r²SCAN+rVV10": 1.25, "optB88-vdW": 0.99, "RPBE": 0.75}, {"member": "Mo(321)", "rev-vdW-DF2": 0.67, "r²SCAN+rVV10": 0.77, "optB88-vdW": 0.54, "RPBE": 0.21}], "agreement": {"margin": 0.05, "all methods but RPBE": {"on_each_member's_sign": {"agree": 3, "disagree": 0}, "on_each_pair's_order": {"agree": 3, "disagree": 0}}, "all methods": {"on_each_member's_sign": {"agree": 3, "disagree": 0}, "on_each_pair's_order": {"agree": 2, "disagree": 1}}, "r²SCAN+rVV10 against rev-vdW-DF2": {"on_each_member's_sign": {"agree": 3, "disagree": 0}, "on_each_pair's_order": {"agree": 3, "disagree": 0}, "mean_difference": 0.107, "mean_absolute_difference_as_percent_of_the_mean_size": 11.7, "mean_absolute_difference_in_changes_between_members_as_percent_of_their_mean_size": 23.8}, "optB88-vdW against rev-vdW-DF2": {"on_each_member's_sign": {"agree": 3, "disagree": 0}, "on_each_pair's_order": {"agree": 3, "disagree": 0}, "mean_difference": -0.1, "mean_absolute_difference_as_percent_of_the_mean_size": 10.9, "mean_absolute_difference_in_changes_between_members_as_percent_of_their_mean_size": 14.3}, "RPBE against rev-vdW-DF2": {"on_each_member's_sign": {"agree": 3, "disagree": 0}, "on_each_pair's_order": {"agree": 2, "disagree": 1}, "mean_difference": -0.23, "mean_absolute_difference_as_percent_of_the_mean_size": 33.2, "mean_absolute_difference_in_changes_between_members_as_percent_of_their_mean_size": 135.7}}}]}